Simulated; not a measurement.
{"formula": "LaGa(PO4)2", "space_group": "P-3", "property": "refractive index and optical absorption", "method": {"name": "r²SCAN by independent particles, moved to HSE06's gap, without excitons, local fields, phonons or spin–orbit coupling", "program": "dft", "known_error": "In our tests on 54 crystals with direct gaps over 1.2 eV, it missed the refractive index measured below the gap by 3% on average, while Abbe numbers were about a quarter too high, and absorption near the edge was often only half the measured."}, "notes": ["r²SCAN misplaces the f levels of La, so the transitions from or to them are unreliable.", "The onsets share the error of HSE06's gap. In our tests on 19 crystals other than halides to which it gave over 6 eV, HSE06 missed the measured gap, mostly an edge of absorption, by 0.65 eV on average, and was usually too narrow.", "The remaining notes are on the crystal's structure and ground state.", "The gap in r²SCAN is typically 20 to 30% too narrow, by our tests."], "caution": "Some of these results are doubtful; see the notes after them.", "structure": {"cell": {"a": 4.87, "c": 6.907}, "sites": [["La", "1a", 0, 0, 0], ["Ga", "1b", 0, 0, 0.5], ["P", "2d", "1/3", "2/3", 0.255], ["O", "2d", "1/3", "2/3", 0.0326], ["O", "6g", 0.0729, 0.3366, 0.3197]], "relaxed_in": "r²SCAN", "starting_structure": "a calculated one from the Alexandria database"}, "values": {"refractive_index_at_long_wavelengths": 1.7, "electronic_permittivity": 2.89, "refractive_index_at_589_nm": 1.71, "refractive_index_at_589_nm_by_polarisation": {"across c": 1.71, "along c": 1.72}, "birefringence_at_long_wavelengths": 0.012, "birefringence_at_589_nm": 0.012, "abbe_number": 79, "onset_of_direct_absorption_at_1_per_μm_eV": 7.46, "onset_above_band_gap_eV": 0.19, "onset_of_direct_absorption_at_10_per_μm_eV": 7.59, "direct_absorption_at_589_nm_per_μm": 0, "efficiency_of_an_ideal_solar_cell_0.5_μm_thick_by_direct_absorption_percent": 0.0}, "ground_state": {"method": "r²SCAN", "program": "dft", "energy_above_hull_meV_per_atom": 40, "magnetic_order": "none"}, "notes_on_the_results": {"notes": ["Every transition is moved up by 2.45 eV, which makes the least direct gap 7.39 eV, as in HSE06. The band gap in HSE06 is 7.27 eV, and without phonons nothing is absorbed between the two.", "The transition across r²SCAN's least direct gap, at A, is forbidden or nearly so: its Kane energy 2|p|²/m is under 0.01 eV. The first transition at that point whose mean Kane energy is 1 eV or more lies 2.09 eV higher.", "The polarisations' onsets lie close together: their spread, from where one reaches 1 per μm to where all do, is 0.01 eV.", "Up to 14 eV, the mean ε₂, smoothed by 0.1 eV, has 5 peaks, of which the lowest in energy and the most prominent are 1.0 at 7.9 eV, 3.7 at 10.6 eV, 2.9 at 12.3 eV and 3.3 at 13.5 eV.", "Spin–orbit coupling, which is left out, narrows the band gap by 0.07 eV, and may move the onsets by as much."]}, "run_times": {"this_property": ["HSE06 single point with band energies (12 atoms, 36 k-points, bands at 4 k-points): 12 s on 16 vCPUs (AMD EPYC).", "r²SCAN single point with independent-particle optics (12 atoms, 150 k-points, 75-point k-mesh for the optics, 86 bands, k·p interpolation between the k-points): 30 s on 4 vCPUs (AMD EPYC).", "r²SCAN single point with independent-particle optics (12 atoms, 150 k-points, 1 k-point for the optics, 34 empty bands): 13 s on 4 vCPUs (AMD EPYC).", "Together these used 6.1 vCPU-minutes."]}}